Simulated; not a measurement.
{"formula": "Ni2AuAl2", "space_group": "P4/mbm", "property": "plasma frequency and Fermi velocity", "method": {"name": "r²SCAN", "program": "The DFT code and BoltzTraP2 26.3.1", "known_error": "In our tests on 28 metals, its plasma frequencies missed the measured ones by 13% in the median and were mostly too high, most of all in the magnets Fe and FeSn, at 1.7 and 2.6 times the measured."}, "notes": ["BoltzTraP2 interpolated the bands from 399 irreducible k-points. The sums over the Fermi surface are at 300 K, without spin–orbit coupling. The plasma frequency is Drude's, unscreened. All electrons are taken to have one mean free path λ, which isn't calculated. Correlations that make electrons heavier are left out."], "values": {"plasma_frequency_eV": 5.11, "rms_fermi_velocity_1e5_m_per_s": 5.67, "resistivity_times_mean_free_path_1e-16_ohm_m2": 12.6, "lowest_plasma_frequency_eV": 4.95, "highest_plasma_frequency_eV": 5.41, "resistivity_times_mean_free_path_along_best_axis_1e-16_ohm_m2": 8.69, "resistivity_times_mean_free_path_along_worst_axis_1e-16_ohm_m2": 16.3}, "structure": {"cell": {"a": 6.896, "c": 2.75}, "sites": [["Ni", "4g", 0.1319, 0.6319, 0], ["Au", "2a", 0, 0, 0], ["Al", "4h", 0.3375, 0.8375, 0.5]], "relaxed_in": "r²SCAN", "starting_structure": "a calculated one from the Alexandria database"}, "ground_state": {"method": "r²SCAN", "program": "dft", "energy_above_hull_meV_per_atom": 74, "magnetic_order": "none"}, "notes_on_the_results": {"notes": ["The plasma frequency is 4.95 eV in the ab plane and 5.41 along c, with a root mean square of 5.11. On their own k-mesh, these sums have 0.41 states per eV and atom at the Fermi level.", "The resistivity times λ is 16.3 × 10⁻¹⁶ Ω m² in the ab plane and 8.69 along c, with a harmonic mean of 12.6."]}, "run_times": {"this_property": ["r²SCAN single point with band energies (10 atoms, 350 k-points, bands at 72 k-points): 14 s on 4 vCPUs (AMD EPYC).", "r²SCAN single point with band energies, 4 runs (10 atoms, 350 k-points): from 9 s (bands at 320 k-points) to 13 s (bands at 399 k-points) on 16 vCPUs (AMD EPYC), summing to 43 s.", "BoltzTraP2, band interpolation and Boltzmann transport, 3 runs (10 atoms, 7 bands): from 9 s (165 irreducible k-points) to 10 s (72 irreducible k-points) on 4 vCPUs (Intel Xeon), summing to 28 s.", "Together these used 14 vCPU-minutes."]}}